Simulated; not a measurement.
{"formula": "Ca8PdGa2", "space_group": "C2/m", "property": "orbital make-up of the electronic states", "method": {"name": "r²SCAN, with Löwdin's projections of the states", "program": "our DFT code", "known_error": "In our tests on 61 crystals, our DFT code and VASP agreed within 0.05 eV on a centre and 1 point on a share nine times in ten, but another choice of orbitals often changes a share by 10 to 60% of itself, and typically moves a centre by 0.1 eV, or by 0.3 for an early metal's d and 0.7 for a metal's p."}, "notes": ["Our DFT code projects the states on free atoms' orbitals, made orthogonal by Löwdin's method, and our own script averages over energy, so counts and shares are approximate.", "A shell's centre is the mean energy of the middle 80% of its filled states, over all its element's atoms, and its marks are the means around their 10% and 90% points. Its count includes its share of the bonds, so a formally empty shell has one too.", "Energies are from the Fermi level, and states are counted down to −12 eV, or −17 for Ga 4s and Ga 4p. A shell may have gaps between its marks, so its centre is a mean and needn't be a level. Weight in a distant band can pull a mark far out, and the centre too.", "Densities of states are of both spins, and are converged to about 5%, except beside narrow peaks and in dips. Those at the Fermi level are averaged over about 0.1 eV, so beside a steep edge they take in its tail.", "The rest of the states lies in shells that aren't named, such as most elements' outer s, or in no orbital, as between the atoms. Most metals' empty p shells aren't projected on, so their neighbours' counts and shares take in part of that weight.", "The empty d shell of Ca is projected on for the shares, and not for the counts.", "The d shell of Ca is wide enough to take in part of the neighbours' states, so its weight at the Fermi level can be too high."], "values": {"filled_shells": {"Pd 4d": {"electrons_per_atom": 9.7, "centre_eV": -2.77, "lower_mark_eV": -2.9, "upper_mark_eV": -2.6}, "Ga 4s": {"electrons_per_atom": 1.7, "centre_eV": -5.69, "lower_mark_eV": -6.2, "upper_mark_eV": -3.1}, "Ga 4p": {"electrons_per_atom": 3.8, "centre_eV": -1.07, "lower_mark_eV": -2.3, "upper_mark_eV": -0.3}}, "states_at_the_fermi_level_per_eV_per_atom": 0.72, "mean_states_per_eV_per_atom_in_ranges_from_the_fermi_level": {"−1.5 to 0 eV": 0.64, "−0.3 to 0 eV": 0.8, "0 to 0.3 eV": 0.53, "0 to 1.5 eV": 0.74}, "shares_at_the_fermi_level_percent": {"Ca 3d": 57, "Ga 4p": 19, "Pd 4d": 1, "the rest": 23}, "states_at_the_fermi_level_per_eV_per_atom_of_its_element": {"Ca 3d": 0.56, "Pd 4d": 0.066, "Ga 4s": 0.02, "Ga 4p": 0.74}}, "structure": {"cell": {"a": 18.559, "b": 5.22, "c": 7.178, "beta": 107.08}, "sites": [["Ca", "4i", 0.0958, 0, 0.4371], ["Ca", "4i", 0.1611, 0, 0.9601], ["Ca", "4i", 0.2924, 0, 0.6919], ["Ca", "4i", 0.4698, 0, 0.2045], ["Pd", "2a", 0, 0, 0], ["Ga", "4i", 0.3157, 0, 0.2886]], "relaxed_in": "r²SCAN", "starting_structure": "a calculated one from the Alexandria database"}, "ground_state": {"method": "r²SCAN", "program": "our DFT code", "energy_above_hull_meV_per_atom": 44, "magnetic_order": "none"}, "notes_on_the_results": {"notes": ["Within 1.5 eV of the Fermi level the density of states, per eV and atom and averaged over about 0.1 eV, is highest (1.30) at +1.40 eV. Within 1.5 eV of the Fermi level it is lowest (0.38) at +0.30 eV."]}, "run_times": {"this_property": ["Our DFT code, r²SCAN single point with density of states, 2 runs (11 atoms, 245 k-points, 1,690-point k-mesh for the density of states): 67 to 77 s each on 16 vCPUs (AMD EPYC).", "Of these, the runs added for the analysis of the shells (methods run: r²SCAN) used 18 vCPU-minutes.", "Of these, the runs added for the analysis of the Fermi level (methods run: r²SCAN) used 21 vCPU-minutes.", "A calculation may also rest on runs that weren't added for it."]}}